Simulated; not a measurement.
{"formula": "BeP2", "space_group": "C2/c", "property": "shifts of the vibrations at Γ with pressure", "method": {"name": "harmonic modes at Γ, from force constants by perturbation theory in r²SCAN, in cells with 2% less and more volume, with the shape and atoms relaxed", "program": "The DFT code, with our own scripts for the modes and their slopes", "known_error": "In our tests on 14 insulators without moments, half of 62 measured slopes, all under 10 cm⁻¹ per GPa, were met within 0.4, and nine in ten within 1.1."}, "notes": ["A Grüneisen parameter is −d ln ν/d ln V, and a slope is that times the frequency over the bulk modulus, both at zero pressure and 0 K.", "In our tests, two codes' Grüneisen parameters differed by up to 0.15 for lines above 170 cm⁻¹, and mostly by up to 0.4 for those from 90 to 150, and none under 90 was compared. For a line near 90 cm⁻¹ that pressure softens fast, they were −5.9 and −4.4.", "Polar modes are taken at their transverse frequencies.", "The cell's angles change too, so the axes' changes needn't add up to the volume's."], "structure": {"cell": {"a": 10.041, "b": 10.04, "c": 7.923, "beta": 108.42}, "sites": [["Be", "8f", 0.0835, 0.1864, 0.0765], ["Be", "8f", 0.1703, 0.4394, 0.4269], ["P", "4e", 0, 0.067, 0.25], ["P", "4e", 0, 0.5578, 0.25], ["P", "8f", 0.0807, 0.312, 0.5796], ["P", "8f", 0.1659, 0.064, 0.9158], ["P", "8f", 0.2462, 0.3122, 0.2531]], "relaxed_in": "r²SCAN", "starting_structure": "a calculated one from the Materials Project"}, "values": {"highest_mode_slope_cm-1_per_GPa": 8.7, "highest_mode_gruneisen_parameter": 1.23, "least_gruneisen_parameter_of_modes_from_50_cm-1": -0.6, "modes": [{"frequency_cm-1": 136, "symmetry": "Bg", "allowed_in": "Raman", "gruneisen_parameter": -0.6, "slope_cm-1_per_GPa": -0.8, "kinetic_energy_and_motion": "P 95%"}, {"frequency_cm-1": 141, "symmetry": "Ag", "allowed_in": "Raman", "gruneisen_parameter": -0.5, "slope_cm-1_per_GPa": -0.8, "kinetic_energy_and_motion": "P 93%"}, {"frequency_cm-1": 143, "symmetry": "Bg", "allowed_in": "Raman", "gruneisen_parameter": -0.4, "slope_cm-1_per_GPa": -0.6, "kinetic_energy_and_motion": "P 93%"}, {"frequency_cm-1": 148, "symmetry": "Ag", "allowed_in": "Raman", "gruneisen_parameter": -0.4, "slope_cm-1_per_GPa": -0.6, "kinetic_energy_and_motion": "P 91%"}, {"frequency_cm-1": 152, "symmetry": "Bu", "allowed_in": "infrared", "gruneisen_parameter": -0.2, "slope_cm-1_per_GPa": -0.4, "kinetic_energy_and_motion": "P 97%"}, {"frequency_cm-1": 167, "symmetry": "Au", "allowed_in": "infrared", "gruneisen_parameter": -0.1, "slope_cm-1_per_GPa": -0.2, "kinetic_energy_and_motion": "P 93%"}, {"frequency_cm-1": 174, "symmetry": "Bg", "allowed_in": "Raman", "gruneisen_parameter": -0.13, "slope_cm-1_per_GPa": -0.2, "kinetic_energy_and_motion": "P 84%, Be 16%"}, {"frequency_cm-1": 175, "symmetry": "Ag", "allowed_in": "Raman", "gruneisen_parameter": -0.12, "slope_cm-1_per_GPa": -0.2, "kinetic_energy_and_motion": "P 84%, Be 16%"}, {"frequency_cm-1": 185, "symmetry": "Bu", "allowed_in": "infrared", "gruneisen_parameter": -0.06, "slope_cm-1_per_GPa": -0.1, "kinetic_energy_and_motion": "P 86%"}, {"frequency_cm-1": 185, "symmetry": "Au", "allowed_in": "infrared", "gruneisen_parameter": -0.06, "slope_cm-1_per_GPa": -0.1, "kinetic_energy_and_motion": "P 86%"}, {"frequency_cm-1": 191, "symmetry": "Bg", "allowed_in": "Raman", "gruneisen_parameter": -0.11, "slope_cm-1_per_GPa": -0.2, "kinetic_energy_and_motion": "P 89%"}, {"frequency_cm-1": 192, "symmetry": "Ag", "allowed_in": "Raman", "gruneisen_parameter": -0.14, "slope_cm-1_per_GPa": -0.3, "kinetic_energy_and_motion": "P 88%"}, {"frequency_cm-1": 209, "symmetry": "Bu", "allowed_in": "infrared", "gruneisen_parameter": -0.26, "slope_cm-1_per_GPa": -0.6, "kinetic_energy_and_motion": "P 87%"}, {"frequency_cm-1": 213, "symmetry": "Bg", "allowed_in": "Raman", "gruneisen_parameter": -0.38, "slope_cm-1_per_GPa": -0.8, "kinetic_energy_and_motion": "P 86%"}, {"frequency_cm-1": 217, "symmetry": "Au", "allowed_in": "infrared", "gruneisen_parameter": 0.09, "slope_cm-1_per_GPa": 0.2, "kinetic_energy_and_motion": "P 89%"}, {"frequency_cm-1": 221, "symmetry": "Bg", "allowed_in": "Raman", "gruneisen_parameter": 0.43, "slope_cm-1_per_GPa": 1.0, "kinetic_energy_and_motion": "P 89%"}, {"frequency_cm-1": 226, "symmetry": "Ag", "allowed_in": "Raman", "gruneisen_parameter": 0.21, "slope_cm-1_per_GPa": 0.5, "kinetic_energy_and_motion": "P 87%"}, {"frequency_cm-1": 228, "symmetry": "Bu", "allowed_in": "infrared", "gruneisen_parameter": 0.01, "slope_cm-1_per_GPa": 0.0, "kinetic_energy_and_motion": "P 83%, Be 17%"}, {"frequency_cm-1": 263, "symmetry": "Bg", "allowed_in": "Raman", "gruneisen_parameter": 0.01, "slope_cm-1_per_GPa": 0.0, "kinetic_energy_and_motion": "P 84%, Be 16%"}, {"frequency_cm-1": 264, "symmetry": "Au", "allowed_in": "infrared", "gruneisen_parameter": 0.11, "slope_cm-1_per_GPa": 0.3, "kinetic_energy_and_motion": "P 84%, Be 16%"}, {"frequency_cm-1": 265, "symmetry": "Bu", "allowed_in": "infrared", "gruneisen_parameter": 0.06, "slope_cm-1_per_GPa": 0.2, "kinetic_energy_and_motion": "P 83%, Be 17%"}, {"frequency_cm-1": 267, "symmetry": "Ag", "allowed_in": "Raman", "gruneisen_parameter": 0.08, "slope_cm-1_per_GPa": 0.2, "kinetic_energy_and_motion": "P 83%, Be 17%"}, {"frequency_cm-1": 303, "symmetry": "Bg", "allowed_in": "Raman", "gruneisen_parameter": 0.99, "slope_cm-1_per_GPa": 3.1, "kinetic_energy_and_motion": "P 92%"}, {"frequency_cm-1": 317, "symmetry": "Au", "allowed_in": "infrared", "gruneisen_parameter": 0.78, "slope_cm-1_per_GPa": 2.6, "kinetic_energy_and_motion": "P 97%"}, {"frequency_cm-1": 326, "symmetry": "Bu", "allowed_in": "infrared", "gruneisen_parameter": 0.87, "slope_cm-1_per_GPa": 3.0, "kinetic_energy_and_motion": "P 96%"}, {"frequency_cm-1": 360, "symmetry": "Bg", "allowed_in": "Raman", "gruneisen_parameter": 0.71, "slope_cm-1_per_GPa": 2.7, "kinetic_energy_and_motion": "P 94%"}, {"frequency_cm-1": 374, "symmetry": "Ag", "allowed_in": "Raman", "gruneisen_parameter": 0.83, "slope_cm-1_per_GPa": 3.3, "kinetic_energy_and_motion": "P 89%"}, {"frequency_cm-1": 376, "symmetry": "Bu", "allowed_in": "infrared", "gruneisen_parameter": 0.79, "slope_cm-1_per_GPa": 3.1, "kinetic_energy_and_motion": "P 98%"}, {"frequency_cm-1": 386, "symmetry": "Au", "allowed_in": "infrared", "gruneisen_parameter": 0.89, "slope_cm-1_per_GPa": 3.6, "kinetic_energy_and_motion": "P 93%"}, {"frequency_cm-1": 407, "symmetry": "Bg", "allowed_in": "Raman", "gruneisen_parameter": 1.03, "slope_cm-1_per_GPa": 4.4, "kinetic_energy_and_motion": "P 88%; stretches P–P"}, {"frequency_cm-1": 407, "symmetry": "Ag", "allowed_in": "Raman", "gruneisen_parameter": 1.08, "slope_cm-1_per_GPa": 4.6, "kinetic_energy_and_motion": "P 90%; stretches P–P"}, {"frequency_cm-1": 416, "symmetry": "Au", "allowed_in": "infrared", "gruneisen_parameter": 0.93, "slope_cm-1_per_GPa": 4.1, "kinetic_energy_and_motion": "P 91%; stretches P–P"}, {"frequency_cm-1": 432, "symmetry": "Bu", "allowed_in": "infrared", "gruneisen_parameter": 0.87, "slope_cm-1_per_GPa": 4.0, "kinetic_energy_and_motion": "P 96%; stretches P–P"}, {"frequency_cm-1": 433, "symmetry": "Ag", "allowed_in": "Raman", "gruneisen_parameter": 0.99, "slope_cm-1_per_GPa": 4.5, "kinetic_energy_and_motion": "P 97%; stretches P–P"}, {"frequency_cm-1": 433, "symmetry": "Au", "allowed_in": "infrared", "gruneisen_parameter": 0.73, "slope_cm-1_per_GPa": 3.3, "kinetic_energy_and_motion": "P 95%; stretches P–P"}, {"frequency_cm-1": 440, "symmetry": "Bg", "allowed_in": "Raman", "gruneisen_parameter": 1.18, "slope_cm-1_per_GPa": 5.5, "kinetic_energy_and_motion": "P 92%; stretches P–P"}, {"frequency_cm-1": 453, "symmetry": "Ag", "allowed_in": "Raman", "gruneisen_parameter": 1.0, "slope_cm-1_per_GPa": 4.8, "kinetic_energy_and_motion": "P 97%; stretches P–P"}, {"frequency_cm-1": 454, "symmetry": "Au", "allowed_in": "infrared", "gruneisen_parameter": 1.0, "slope_cm-1_per_GPa": 4.8, "kinetic_energy_and_motion": "P 95%; stretches P–P"}, {"frequency_cm-1": 463, "symmetry": "Bu", "allowed_in": "infrared", "gruneisen_parameter": 1.2, "slope_cm-1_per_GPa": 5.9, "kinetic_energy_and_motion": "P 99%; stretches P–P"}, {"frequency_cm-1": 465, "symmetry": "Bg", "allowed_in": "Raman", "gruneisen_parameter": 1.24, "slope_cm-1_per_GPa": 6.1, "kinetic_energy_and_motion": "P 98%; stretches P–P"}, {"frequency_cm-1": 467, "symmetry": "Ag", "allowed_in": "Raman", "gruneisen_parameter": 1.22, "slope_cm-1_per_GPa": 6.0, "kinetic_energy_and_motion": "P 93%; stretches P–P"}, {"frequency_cm-1": 468, "symmetry": "Au", "allowed_in": "infrared", "gruneisen_parameter": 1.14, "slope_cm-1_per_GPa": 5.6, "kinetic_energy_and_motion": "P 98%; stretches P–P"}, {"frequency_cm-1": 469, "symmetry": "Bg", "allowed_in": "Raman", "gruneisen_parameter": 1.21, "slope_cm-1_per_GPa": 6.0, "kinetic_energy_and_motion": "P 95%; stretches P–P"}, {"frequency_cm-1": 471, "symmetry": "Bu", "allowed_in": "infrared", "gruneisen_parameter": 1.18, "slope_cm-1_per_GPa": 5.8, "kinetic_energy_and_motion": "P 99%; stretches P–P"}, {"frequency_cm-1": 488, "symmetry": "Bu", "allowed_in": "infrared", "gruneisen_parameter": 0.97, "slope_cm-1_per_GPa": 5.0, "kinetic_energy_and_motion": "P 98%; stretches P–P"}, {"frequency_cm-1": 552, "symmetry": "Bg", "allowed_in": "Raman", "gruneisen_parameter": 1.86, "slope_cm-1_per_GPa": 10.8, "kinetic_energy_and_motion": "Be 83%, P 17%; stretches Be–P"}, {"frequency_cm-1": 553, "symmetry": "Ag", "allowed_in": "Raman", "gruneisen_parameter": 1.63, "slope_cm-1_per_GPa": 9.5, "kinetic_energy_and_motion": "Be 87%; stretches Be–P"}, {"frequency_cm-1": 554, "symmetry": "Au", "allowed_in": "infrared", "gruneisen_parameter": 1.62, "slope_cm-1_per_GPa": 9.4, "kinetic_energy_and_motion": "Be 86%; stretches Be–P"}, {"frequency_cm-1": 554, "symmetry": "Bu", "allowed_in": "infrared", "gruneisen_parameter": 1.75, "slope_cm-1_per_GPa": 10.2, "kinetic_energy_and_motion": "Be 84%, P 16%; stretches Be–P"}, {"frequency_cm-1": 559, "symmetry": "Bu", "allowed_in": "infrared", "gruneisen_parameter": 1.71, "slope_cm-1_per_GPa": 10.1, "kinetic_energy_and_motion": "Be 85%; stretches Be–P"}, {"frequency_cm-1": 560, "symmetry": "Au", "allowed_in": "infrared", "gruneisen_parameter": 1.61, "slope_cm-1_per_GPa": 9.5, "kinetic_energy_and_motion": "Be 87%; stretches Be–P"}, {"frequency_cm-1": 560, "symmetry": "Ag", "allowed_in": "Raman", "gruneisen_parameter": 1.66, "slope_cm-1_per_GPa": 9.8, "kinetic_energy_and_motion": "Be 79%, P 21%; stretches Be–P"}, {"frequency_cm-1": 560, "symmetry": "Bg", "allowed_in": "Raman", "gruneisen_parameter": 1.67, "slope_cm-1_per_GPa": 9.9, "kinetic_energy_and_motion": "Be 79%, P 21%; stretches Be–P"}, {"frequency_cm-1": 590, "symmetry": "Bu", "allowed_in": "infrared", "gruneisen_parameter": 1.52, "slope_cm-1_per_GPa": 9.5, "kinetic_energy_and_motion": "Be 82%, P 18%; stretches Be–P"}, {"frequency_cm-1": 593, "symmetry": "Au", "allowed_in": "infrared", "gruneisen_parameter": 1.5, "slope_cm-1_per_GPa": 9.4, "kinetic_energy_and_motion": "Be 80%, P 20%; stretches Be–P"}, {"frequency_cm-1": 593, "symmetry": "Bg", "allowed_in": "Raman", "gruneisen_parameter": 1.54, "slope_cm-1_per_GPa": 9.7, "kinetic_energy_and_motion": "Be 79%, P 21%; stretches Be–P"}, {"frequency_cm-1": 594, "symmetry": "Ag", "allowed_in": "Raman", "gruneisen_parameter": 1.52, "slope_cm-1_per_GPa": 9.5, "kinetic_energy_and_motion": "Be 75%, P 25%; stretches Be–P"}, {"frequency_cm-1": 607, "symmetry": "Au", "allowed_in": "infrared", "gruneisen_parameter": 1.33, "slope_cm-1_per_GPa": 8.5, "kinetic_energy_and_motion": "Be 86%; stretches Be–P"}, {"frequency_cm-1": 609, "symmetry": "Bg", "allowed_in": "Raman", "gruneisen_parameter": 1.38, "slope_cm-1_per_GPa": 8.8, "kinetic_energy_and_motion": "Be 84%, P 16%; stretches Be–P"}, {"frequency_cm-1": 618, "symmetry": "Ag", "allowed_in": "Raman", "gruneisen_parameter": 1.29, "slope_cm-1_per_GPa": 8.4, "kinetic_energy_and_motion": "Be 84%, P 16%; stretches Be–P"}, {"frequency_cm-1": 618, "symmetry": "Bu", "allowed_in": "infrared", "gruneisen_parameter": 1.37, "slope_cm-1_per_GPa": 8.9, "kinetic_energy_and_motion": "Be 83%, P 17%; stretches Be–P"}, {"frequency_cm-1": 634, "symmetry": "Bu", "allowed_in": "infrared", "gruneisen_parameter": 1.32, "slope_cm-1_per_GPa": 8.8, "kinetic_energy_and_motion": "Be 84%, P 16%; stretches Be–P"}, {"frequency_cm-1": 640, "symmetry": "Ag", "allowed_in": "Raman", "gruneisen_parameter": 1.35, "slope_cm-1_per_GPa": 9.1, "kinetic_energy_and_motion": "Be 89%; stretches Be–P"}, {"frequency_cm-1": 641, "symmetry": "Bg", "allowed_in": "Raman", "gruneisen_parameter": 1.25, "slope_cm-1_per_GPa": 8.5, "kinetic_energy_and_motion": "Be 76%, P 24%; stretches Be–P"}, {"frequency_cm-1": 647, "symmetry": "Au", "allowed_in": "infrared", "gruneisen_parameter": 1.32, "slope_cm-1_per_GPa": 9.0, "kinetic_energy_and_motion": "Be 87%; stretches Be–P"}, {"frequency_cm-1": 658, "symmetry": "Bu", "allowed_in": "infrared", "gruneisen_parameter": 1.29, "slope_cm-1_per_GPa": 8.9, "kinetic_energy_and_motion": "Be 78%, P 22%; stretches Be–P"}, {"frequency_cm-1": 661, "symmetry": "Au", "allowed_in": "infrared", "gruneisen_parameter": 1.25, "slope_cm-1_per_GPa": 8.8, "kinetic_energy_and_motion": "Be 81%, P 19%; stretches Be–P"}, {"frequency_cm-1": 665, "symmetry": "Bg", "allowed_in": "Raman", "gruneisen_parameter": 1.23, "slope_cm-1_per_GPa": 8.6, "kinetic_energy_and_motion": "Be 76%, P 24%; stretches Be–P"}, {"frequency_cm-1": 665, "symmetry": "Ag", "allowed_in": "Raman", "gruneisen_parameter": 1.23, "slope_cm-1_per_GPa": 8.7, "kinetic_energy_and_motion": "Be 77%, P 23%; stretches Be–P"}], "bulk_modulus_GPa": 95, "percent_change_of_axes_for_1_percent_of_volume": {"a": 0.33, "b": 0.33, "c": 0.33}}, "ground_state": {"method": "r²SCAN", "program": "dft", "energy_above_hull_meV_per_atom": 0, "magnetic_order": "none"}, "notes_on_the_results": {"notes": ["A separate calculation of its harmonic spectrum, by frozen waves, found no imaginary mode at its own wavevectors.", "The remaining notes are on the crystal's structure and ground state.", "At its size, the gap in r²SCAN is typically 20 to 40% too narrow, by our tests, and can be under half the real one."]}, "run_times": {"this_property": ["r²SCAN relaxation in a fixed cell, 7 runs (24 atoms, 96 k-points): from 10 s (2 steps) to 17 s (4 steps) on 16 vCPUs (AMD EPYC), summing to 91 s.", "r²SCAN DFPT Γ-point phonons with their ground state, 3 runs (24 atoms, 60 k-points): 39 to 49 s each on 16 vCPUs (AMD EPYC), summing to 2.2 min.", "Together these used 60 vCPU-minutes."]}}